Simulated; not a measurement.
{"formula": "Rb2CoNpO6", "space_group": "I4/mmm", "property": "effective masses", "method": {"name": "r²SCAN+U without spin–orbit coupling or phonons, as the bare bands' conductivity masses, averaged over each edge's carriers at 300 K", "program": "The DFT code and BoltzTraP2 26.3.1", "known_error": "We have no test on magnets or on bands as narrow as its electrons', whose masses depend strongly on the functional and the U, and whose real carriers often hop as small polarons."}, "notes": ["A carrier's mass is the harmonic mean over directions.", "The distance to the next band is the least at one k-point, among the states within 0.1 eV of the edge.", "The masses are averaged over magnetic domains.", "The moments are held in their order, which a real crystal may have lost at 300 K. Another order, even of nearly the same energy, can halve or double a heavy mass.", "Values are capped at 50 mₑ. A heavier mass is only rough, and the interpolation's noise can make it far too light.", "These masses can depend strongly on the U, and with the same U two codes differed by a quarter in one of our tests. Real carriers in such a crystal may hop as small polarons, which are left out.", "In reality an actinide's 5f bands are much changed by spin–orbit coupling and by correlation, which are left out, so the figures for any edge that is made of them are only a rough guide.", "The remaining notes are on the crystal's structure and ground state.", "In our tests on oxides, the gap in r²SCAN with a U missed measured ones by 0.5 eV on average, and was about as often too wide as too narrow.", "r²SCAN+U can choose the wrong magnetic order, or give one to a crystal that really has none."], "caution": "Some of these results are doubtful; see the notes after them.", "values": {"electron_mass_mₑ": "over 50", "electron_masses_by_direction_mₑ": {"in the ab plane": "over 50", "along c": "over 50"}, "electron_density_of_states_mass_mₑ": 44, "effective_density_of_conduction_states_at_300_K_per_cm3": 7.4e+21, "distance_to_the_next_conduction_band_of_its_spin_eV": 0.0, "hole_mass_mₑ": 2.3, "hole_masses_by_direction_mₑ": {"in the ab plane": 1.5, "along c": "over 50"}, "hole_density_of_states_mass_mₑ": 5.5, "effective_density_of_valence_states_at_300_K_per_cm3": 3.3e+20, "distance_to_the_next_valence_band_of_its_spin_eV": 0.05}, "structure": {"cell": {"a": 5.569, "c": 10.035}, "sites": [["Rb", "4d", 0, 0.5, 0.25], ["Co", "2a", 0, 0, 0], ["Np", "2b", 0, 0, 0.5], ["O", "4e", 0, 0, 0.3152], ["O", "8h", 0.2331, 0.2331, 0]], "relaxed_in": "r²SCAN+U (U = 2.3 eV on Co)", "starting_structure": "a calculated one from the Alexandria database"}, "ground_state": {"method": "r²SCAN+U", "program": "dft", "energy_above_hull_meV_per_atom": 108, "magnetic_order": "antiferromagnetic"}, "notes_on_the_results": {"notes": ["Electrons: 1200 mₑ in the ab plane and 380 along c, with a harmonic mean of 700. Their density-of-states mass, with all bands and valleys, is 44.3 mₑ. At the edge's own wavevector, the next band of its spin lies 0.02 eV higher. Among the states within 0.1 eV of the edge, that vertical distance falls to zero.", "Holes: 1.51 mₑ in the ab plane and 2500 along c, with a harmonic mean of 2.26. Their density-of-states mass, with all bands and valleys, is 5.54 mₑ. At the edge's own wavevector, the next band of its spin lies 0.07 eV lower. Among the states within 0.1 eV of the edge, that vertical distance falls to about 0.05 eV.", "The gap of these bands, 0.70 eV, is well under HSE06's, 2.14, but HSE06 can overstate the gaps of such compounds, so either may be the nearer.", "The magnetic cell is twice as large as the crystal's primitive cell. That folds the bands, so the next band can be the same one, brought from another wavevector."]}, "run_times": {"this_property": ["r²SCAN+U single point with band energies, 5 runs (20 atoms, 128 k-points, spin-polarised): from 60 s (bands at 42 k-points) to 2.6 min (bands at 320 k-points) on 16 vCPUs (Intel Xeon), summing to 10 min.", "BoltzTraP2, band interpolation and Boltzmann transport (20 atoms, 14 bands, 493 irreducible k-points): 8 s on 4 vCPUs (AMD EPYC).", "Together these used 2.7 vCPU-hours."]}}